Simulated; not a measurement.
{"formula": "Zr3Ir2PdIn2Al", "space_group": "Amm2", "property": "relaxed structure and formation energy", "method": {"name": "r²SCAN", "program": "dft", "known_error": "On alloys and other crystals with few anions or none in our tests, it missed measured formation enthalpies by 0.05 eV per atom and volumes by 1.5% on average. Its competing phases and elements may have used one too. Put on one zero, their energies agreed within 0.13 meV per atom in nine of ten, but about one magnetic run in fifty ended in another state."}, "notes": ["A learned potential took the relaxation's first steps, and DFT finished it. No distortion of lower symmetry was looked for, except any that an order of spins or orbitals brings, so the crystal may be unstable against one.", "The values with spin–orbit coupling rest on a further run, with no atom moved. All the others leave it out.", "The hull is built from a list of measured and predicted phases of these elements, in the same method. Most of those were relaxed by a learned potential and then loosely by DFT, which in a few left the potential's cell as it was.", "In our tests the cohesive energies of 22 transition metals missed by 0.4 eV per atom on average, and a compound carries its elements' errors in proportion.", "The states at the Fermi level are averaged over about 0.1 eV.", "A label such as Zr1 counts that element's sites, in the structure's order.", "Our list of phases has no other structure of this formula, so none was compared."], "values": {"formation_energy_eV_per_atom": -0.845, "energy_above_hull_meV_per_atom": 0, "cohesive_energy_eV_per_atom": 5.71, "band_gap_eV": 0.0, "states_at_fermi_level_per_eV_per_atom": 0.32, "unenhanced_sommerfeld_coefficient_mJ_per_K2_per_mol_of_atoms": 0.76, "density_g_per_cm3": 10.17, "volume_Å3_per_atom": 18.53, "magnetic_order": "none", "formation_energy_with_spin_orbit_eV_per_atom": -0.844, "band_gap_with_spin_orbit_eV": 0.0, "states_at_fermi_level_with_spin_orbit_per_eV_per_atom": 0.28, "dimensions_of_bonding": 3, "is_polar": true, "nearest_neighbours_Å": {"Pd–Al": 2.51, "Ir–Al": 2.68, "Pd–In": 2.71, "Zr–Ir": 2.74}, "neighbours": {"Zr1": "4 Ir at 2.82 Å, 2 Al at 2.93 Å, 4 In at 3.19 Å, 1 Pd at 3.24 Å and 2 Zr at 3.39 Å", "Zr2": "4 Ir (2 at 2.74 and 2 at 3.00 Å), 1 Pd at 2.93 Å, 4 In (2 at 3.04 and 2 at 3.18 Å), 2 Al at 3.13 Å and 2 Zr at 3.39 Å", "Ir": "1 Al at 2.68 Å, 6 Zr (2 at 2.74, 2 at 2.82 and 2 at 3.00 Å), 2 In at 2.84 and 2.85 Å and 2 Ir at 3.39 Å", "Pd": "2 Al at 2.51 Å, 4 In at 2.71 Å and 3 Zr (2 at 2.93 and 1 at 3.24 Å)", "In": "2 Pd at 2.71 Å, 2 Ir at 2.84 and 2.85 Å, 6 Zr (2 at 3.04, 2 at 3.18 and 2 at 3.19 Å) and 2 In at 3.39 Å", "Al": "2 Pd at 2.51 Å, 2 Ir at 2.68 Å and 6 Zr (2 at 2.93 and 4 at 3.13 Å)"}, "shortest_distances_of_other_pairs_Å": {"Pd–Pd": 3.39, "Al–Al": 3.39, "In–Al": 3.51}, "lowest_mixture_of_other_formulas": [{"formula": "Zr3Ir2In3", "space_group": "P-62m", "share_of_atoms": 0.444, "formation_energy_eV_per_atom": -0.732, "structure_is_from": "OQMD"}, {"formula": "ZrIrAl", "space_group": "Pnma", "share_of_atoms": 0.333, "formation_energy_eV_per_atom": -1.024, "structure_is_from": "Alexandria"}, {"formula": "Pd2ZrIn", "space_group": "Fm-3m", "share_of_atoms": 0.222, "formation_energy_eV_per_atom": -0.752, "structure_is_from": "the Materials Project"}], "energy_above_that_mixture_meV_per_atom": -11}, "structure": {"cell": {"a": 3.389, "b": 13.134, "c": 7.493}, "sites": [["Zr", "2a", 0, 0, 0], ["Zr", "4d", 0, 0.1967, 0.3828], ["Ir", "4e", 0.5, 0.1614, 0.1013], ["Pd", "2a", 0, 0, 0.567], ["In", "4e", 0.5, 0.1336, 0.7252], ["Al", "2b", 0.5, 0, 0.3191]], "relaxed_in": "r²SCAN", "before_relaxation": {"source": "a calculated one from the Open Quantum Materials Database", "space_group": "Amm2", "cell": {"a": 3.462, "b": 13.124, "c": 7.486}, "sites": [["Zr", "2a", 0, 0, 0], ["Zr", "4d", 0, 0.1968, 0.3813], ["Ir", "4e", 0.5, 0.1614, 0.1004], ["Pd", "2a", 0, 0, 0.565], ["In", "4e", 0.5, 0.1334, 0.7244], ["Al", "2b", 0.5, 0, 0.3177]]}}, "notes_on_the_results": {"notes": ["The formation energy is relative to ω-Zr (lower in r²SCAN than its usual form), fcc Ir, fcc Pd (ferromagnetic in r²SCAN, unlike the real metal; the moments lower it by about 10 meV per atom), tetragonal In and fcc Al.", "No lower state came from starting with parallel or opposed spins."]}, "run_times": {"relaxation_and_ground_state": ["The learned potential PET-MAD, first guess at the structure, which DFT may not use (9 atoms): 14 s on 4 vCPUs (AMD EPYC).", "r²SCAN single point, 7 runs (9 atoms): from 17 s (63 k-points, spin-polarised) to 40 s (192 k-points, spin-polarised, light settings) on 4 vCPUs (AMD EPYC), summing to 3.5 min.", "r²SCAN single point, 4 runs (18 atoms, 96 k-points, spin-polarised, light settings): 16 to 27 s each on 16 vCPUs (AMD EPYC), summing to 91 s.", "r²SCAN relaxation, 2 runs (9 atoms, 5 steps): 11 s (210 k-points) and 33 s (540 k-points) on 16 vCPUs (AMD EPYC).", "r²SCAN single point with band energies (9 atoms, 288 k-points, bands at 215 k-points): 23 s on 16 vCPUs (AMD EPYC).", "r²SCAN single point with density of states (9 atoms, 144 k-points, 1,152-point k-mesh for the density of states): 11 s on 16 vCPUs (AMD EPYC).", "r²SCAN+SOC single point with density of states (9 atoms, 144 k-points, 1,152-point k-mesh for the density of states): 52 s on 16 vCPUs (AMD EPYC).", "Together these used 74 vCPU-minutes."]}}